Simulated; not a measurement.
{"formula": "YSc3O6", "space_group": "P2_1/m", "property": "point defect", "of": {"defect": "F on O's site", "site": ["O", "2e", 0.1179, 0.25, 0.9559]}, "method": {"name": "HSE06 supercell at one k-point, with the atoms held where r²SCAN left them after a search in PBEsol, and corrected for its size", "program": "VASP 6.6.1, with our DFT code for the band gap and the permittivities, and pydefect 0.10.1 for the correction", "known_error": "Twenty donors' levels were 0.13 eV from measured ones on average, but the eight deeper than 0.1 eV were 0.3 off and the worst 1.2."}, "notes": ["Charges from +1 to −1 were calculated, in a supercell of 80 atoms whose images lie 10.2 Å apart. There, at one mean-value k-point, away from Γ, VASP relaxed ten defect structures with PBEsol, and then, with r²SCAN, the best at each charge that the defect held. A relaxation stops, often at its first step in the second functional, once it is predicted to gain under 4 meV more in the first or 8 meV in the second, and that gain is counted. One that runs out of steps may have up to 50 meV left. The size correction (after Kumagai and Oba) uses a static permittivity of 18 to 22 by axis. Of three sites it is on the one that is lowest at a charge of +1, by 0.02 and 0.24 eV in PBEsol. Its other charges were started only there, and on another site its levels may differ. Of the six sites that O has, only three were calculated.", "Only the nearest neighbours are listed, so longer bonds may be left out.", "The remaining notes are on the crystal's structure and ground state.", "The gap in r²SCAN is typically 20 to 30% too narrow, by our tests."], "caution": "Some of these results are doubtful; see the notes after them.", "structure": {"cell": {"a": 8.65, "b": 3.183, "c": 8.791, "beta": 108.04}, "sites": [["Y", "2e", 0.0567, 0.25, 0.1948], ["Sc", "2e", 0.1676, 0.25, 0.5907], ["Sc", "2e", 0.4519, 0.25, 0.3308], ["Sc", "2e", 0.677, 0.25, 0.0091], ["O", "2e", 0.1179, 0.25, 0.9559], ["O", "2e", 0.3975, 0.25, 0.5584], ["O", "2e", 0.465, 0.25, 0.102], ["O", "2e", 0.7219, 0.25, 0.7703], ["O", "2e", 0.7949, 0.25, 0.2573], ["O", "2e", 0.9243, 0.25, 0.5924]], "relaxed_in": "r²SCAN", "starting_structure": "a calculated one from the Alexandria database"}, "values": {"host_band_gap_eV": 4.27, "stable_charges": [1, 0], "transition_levels": [{"charges": "+1/0", "above_valence_band_eV": 4.23, "below_conduction_band_eV": 0.04, "kind": "shallow donor"}]}, "ground_state": {"method": "r²SCAN", "program": "our DFT code", "energy_above_hull_meV_per_atom": 42, "magnetic_order": "none"}, "notes_on_the_results": {"notes": ["VASP then ran HSE06 on two of the defect's structures and on the perfect cell, with the atoms held. Those are the states that were stable in r²SCAN or might become so, and the hybrid hasn't tested any other charge. The valence-band top is the perfect cell's highest level, moved by r²SCAN's step from its k-point to the true top, and the gap of 4.3 eV is HSE06's by our DFT code.", "As the Fermi level rises through the gap, the defect's charge goes from +1 to 0. (+1/0) is shallow: no deeper state of its electron was found, and a hydrogen-like model with a calculated band mass of 1 free-electron masses binds it by roughly 0.036 eV. No negative state was found to be stable in the gap.", "Counting from the valence-band top, the study from r²SCAN's energies, in the same gap, has (+1/0) shallow, about 0.036 eV from the conduction-band bottom by a hydrogen-like model.", "At a charge of +1, it has 3 Y at 2.38 to 2.41 Å, 2 Sc at 2.45 Å and 7 O at 2.69 to 2.86 Å, where O had 3 Y at 2.31 Å, 2 Sc at 2.33 Å and 7 O at 2.74 to 2.88 Å.", "In HSE06 some of the charge is in a band at a charge of 0, so that state is left out.", "At a charge of −1 the extra electrons spread widely from each of the search's usual starting structures that settled in PBEsol, whose conduction band lies too low. So four distorted starting structures were relaxed again at a k-point where that band lies 0.21 eV higher. None gave a settled structure with those electrons localised in the gap. A DX centre isn't ruled out.", "These further numbers aren't settled. A state at a charge of 0 isn't counted, since some of the charge is in a band. If it is counted, then by HSE06's own states, at +1 and 0, (+1/0) lies 0.09 eV inside the conduction band. The energy of so spread an electron depends on the cell. At its one k-point, the perfect crystal's lowest empty level lies 0.39 eV above the conduction-band bottom, and the electron gains up to 0.14 eV by exchange with itself.", "A shallow level's depth isn't the hybrid's own, since the model takes its mass and permittivity from the study in r²SCAN. HSE06 often makes so wide a gap too narrow, by a few tenths of an eV or, in the widest, by over 2 eV, so levels may lie further from one edge or both than is given, and one just inside the true gap may be missed."]}, "run_times": {"this_property": ["Our DFT code, r²SCAN single point (20 atoms, 48 k-points): 11 s on 4 vCPUs (Intel Xeon 6975P-C).", "Our DFT code, HSE06 single point (20 atoms, 30 k-points): 38 s on 16 vCPUs (Intel Xeon).", "Our DFT code, r²SCAN single point with band energies (20 atoms, 84 k-points, bands at 4 k-points): 5 s on 16 vCPUs (AMD EPYC).", "Our DFT code, r²SCAN DFPT Γ-point phonons, permittivity and Born charges with their ground state (20 atoms, 48 k-points, further k-points of its own for the field's response): 5 s on one H100 GPU.", "pydefect, finite-size charge corrections, 11 runs: 2 to 4 s each on 4 vCPUs, summing to 34 s.", "Its runs, timed or not, include those on the perfect crystal, and the semilocal search for the defect's structures."]}}